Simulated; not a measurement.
{"series": "A free film of a compound in the phase zinc blende (F-43m) with (110) faces, 16 layers of cations thick, at its crystal's own lattice, bare", "what_changes": "the compound", "about": "These values are gathered from the members' own records, and the series may have further members that aren't given here. A pair of members is compared in the methods that have both. The methods disagree on it if two put it in opposite orders, each by more than any stated margin, and it's otherwise too close to tell if one is within that margin. Signs are counted likewise. A percentage is null where the mean size is within the margin. Agreement between methods doesn't show that they're right.", "quantities": [{"quantity": "the mean surface energy of its two faces, in J/m²", "methods_and_checks": ["Single points, in VASP unless another code is named, on r²SCAN+rVV10 structures that the learned potential PET-MAD searched, at 0 K with static nuclei. One-shot HSE06 is HSE06's energy and levels on r²SCAN+rVV10's orbitals, without self-consistency. r²SCAN+rVV10's bare surface energies, as means over Wulff shapes, against 17 measured on oxides, nearly all by calorimetry on powders: 28% off on average (our mark is 25%), and 7 are too large in size; the changes between them are 79% off (mark 50%), and 37 of 49 go the right way. This missed our marks. The measurements disagree too: monoclinic ZrO2 has 3.45 J/m² by its heat of solution (Radha et al., 2009), and 1.93 by that of adsorbing water (Drazin and Castro, 2015). r²SCAN+rVV10's shifts of the outer atoms, against 18 from diffraction on TiO2, Al2O3, MgO and ZnO: 64% off on average (our mark is 40%), and 12 are too large in size; 16 of 18 have the right sign. This missed our marks. A search with twice the effort, from another seed, found a lower form, by over 0.02 J/m², in 0 of 40 bare films that keep their phase. The largest gain was 0.00 J/m², or 0% of their mean surface energy. The records give the forms so found, but a film with no such start may have missed as much."], "members": [{"member": "AlN", "r²SCAN+rVV10": 2.749, "r²SCAN": 2.547, "PBEsol": 2.458, "LDA": 2.593, "one-shot HSE06": 2.46}, {"member": "GaN", "r²SCAN+rVV10": 2.259, "r²SCAN": 2.029, "PBEsol": 1.937, "LDA": 2.119, "one-shot HSE06": 1.936}], "agreement": {"margin": 0.02, "all methods": {"on_each_member's_sign": {"agree": 2, "disagree": 0}, "on_each_pair's_order": {"agree": 1, "disagree": 0}}, "r²SCAN against r²SCAN+rVV10": {"on_each_member's_sign": {"agree": 2, "disagree": 0}, "on_each_pair's_order": {"agree": 1, "disagree": 0}, "mean_difference": -0.216, "mean_absolute_difference_as_percent_of_the_mean_size": 8.6, "mean_absolute_difference_in_changes_between_members_as_percent_of_their_mean_size": 5.7}, "PBEsol against r²SCAN+rVV10": {"on_each_member's_sign": {"agree": 2, "disagree": 0}, "on_each_pair's_order": {"agree": 1, "disagree": 0}, "mean_difference": -0.306, "mean_absolute_difference_as_percent_of_the_mean_size": 12.2, "mean_absolute_difference_in_changes_between_members_as_percent_of_their_mean_size": 6.3}, "LDA against r²SCAN+rVV10": {"on_each_member's_sign": {"agree": 2, "disagree": 0}, "on_each_pair's_order": {"agree": 1, "disagree": 0}, "mean_difference": -0.148, "mean_absolute_difference_as_percent_of_the_mean_size": 5.9, "mean_absolute_difference_in_changes_between_members_as_percent_of_their_mean_size": 3.3}, "one-shot HSE06 against r²SCAN+rVV10": {"on_each_member's_sign": {"agree": 2, "disagree": 0}, "on_each_pair's_order": {"agree": 1, "disagree": 0}, "mean_difference": -0.306, "mean_absolute_difference_as_percent_of_the_mean_size": 12.2, "mean_absolute_difference_in_changes_between_members_as_percent_of_their_mean_size": 6.9}}}, {"quantity": "the film's energy over the compound's usual crystal, in meV per cation", "methods_and_checks": ["Single points, in VASP unless another code is named, on r²SCAN+rVV10 structures that the learned potential PET-MAD searched, at 0 K with static nuclei. One-shot HSE06 is HSE06's energy and levels on r²SCAN+rVV10's orbitals, without self-consistency. r²SCAN+rVV10's bare surface energies, as means over Wulff shapes, against 17 measured on oxides, nearly all by calorimetry on powders: 28% off on average (our mark is 25%), and 7 are too large in size; the changes between them are 79% off (mark 50%), and 37 of 49 go the right way. This missed our marks. The measurements disagree too: monoclinic ZrO2 has 3.45 J/m² by its heat of solution (Radha et al., 2009), and 1.93 by that of adsorbing water (Drazin and Castro, 2015). r²SCAN+rVV10's shifts of the outer atoms, against 18 from diffraction on TiO2, Al2O3, MgO and ZnO: 64% off on average (our mark is 40%), and 12 are too large in size; 16 of 18 have the right sign. This missed our marks. A search with twice the effort, from another seed, found a lower form, by over 0.02 J/m², in 0 of 40 bare films that keep their phase. The largest gain was 0.00 J/m², or 0% of their mean surface energy. The records give the forms so found, but a film with no such start may have missed as much."], "members": [{"member": "AlN", "r²SCAN+rVV10": 336.3, "r²SCAN": 315.5, "PBEsol": 302.8, "LDA": 317.6, "one-shot HSE06": 309.6}, {"member": "GaN", "r²SCAN+rVV10": 266.0, "r²SCAN": 240.6, "PBEsol": 228.3, "LDA": 248.2, "one-shot HSE06": 234.3}], "agreement": {"margin": 3.0, "all methods": {"on_each_member's_sign": {"agree": 2, "disagree": 0}, "on_each_pair's_order": {"agree": 1, "disagree": 0}}, "r²SCAN against r²SCAN+rVV10": {"on_each_member's_sign": {"agree": 2, "disagree": 0}, "on_each_pair's_order": {"agree": 1, "disagree": 0}, "mean_difference": -23.1, "mean_absolute_difference_as_percent_of_the_mean_size": 7.7, "mean_absolute_difference_in_changes_between_members_as_percent_of_their_mean_size": 6.5}, "PBEsol against r²SCAN+rVV10": {"on_each_member's_sign": {"agree": 2, "disagree": 0}, "on_each_pair's_order": {"agree": 1, "disagree": 0}, "mean_difference": -35.6, "mean_absolute_difference_as_percent_of_the_mean_size": 11.8, "mean_absolute_difference_in_changes_between_members_as_percent_of_their_mean_size": 6.0}, "LDA against r²SCAN+rVV10": {"on_each_member's_sign": {"agree": 2, "disagree": 0}, "on_each_pair's_order": {"agree": 1, "disagree": 0}, "mean_difference": -18.2, "mean_absolute_difference_as_percent_of_the_mean_size": 6.1, "mean_absolute_difference_in_changes_between_members_as_percent_of_their_mean_size": 1.3}, "one-shot HSE06 against r²SCAN+rVV10": {"on_each_member's_sign": {"agree": 2, "disagree": 0}, "on_each_pair's_order": {"agree": 1, "disagree": 0}, "mean_difference": -29.2, "mean_absolute_difference_as_percent_of_the_mean_size": 9.7, "mean_absolute_difference_in_changes_between_members_as_percent_of_their_mean_size": 7.1}}}, {"quantity": "the film's gap, in eV", "methods_and_checks": ["Single points, in VASP unless another code is named, on r²SCAN+rVV10 structures that the learned potential PET-MAD searched, at 0 K with static nuclei. One-shot HSE06 is HSE06's energy and levels on r²SCAN+rVV10's orbitals, without self-consistency. The crystals' ionisation energies in HSE06, one-shot or self-consistent, against 9 from photoemission on oxides and GaN: 7% off on average (our mark is 10%), and 3 are too large in size; the changes between them are 71% off (mark 50%), and 24 of 27 go the right way. This missed our marks. A search with twice the effort, from another seed, found a lower form, by over 0.02 J/m², in 0 of 40 bare films that keep their phase. The largest gain was 0.00 J/m², or 0% of their mean surface energy. The records give the forms so found, but a film with no such start may have missed as much. One-shot gaps are wider than self-consistent ones by 10% in TiO2, 32% in CeO2, and within 5% of them in our other compounds that had both."], "members": [{"member": "AlN", "r²SCAN+rVV10": 3.28, "one-shot HSE06": 4.0}, {"member": "GaN", "r²SCAN+rVV10": 1.92, "one-shot HSE06": 2.79}], "agreement": {"margin": 0.05, "one-shot HSE06 against r²SCAN+rVV10": {"on_each_member's_sign": {"agree": 2, "disagree": 0}, "on_each_pair's_order": {"agree": 1, "disagree": 0}, "mean_difference": 0.795, "mean_absolute_difference_as_percent_of_the_mean_size": 30.6, "mean_absolute_difference_in_changes_between_members_as_percent_of_their_mean_size": 11.0}}}, {"quantity": "the crystal's ionisation energy through the film's faces, as their mean, in eV", "methods_and_checks": ["Single points, in VASP unless another code is named, on r²SCAN+rVV10 structures that the learned potential PET-MAD searched, at 0 K with static nuclei. One-shot HSE06 is HSE06's energy and levels on r²SCAN+rVV10's orbitals, without self-consistency. The crystals' ionisation energies in HSE06, one-shot or self-consistent, against 9 from photoemission on oxides and GaN: 7% off on average (our mark is 10%), and 3 are too large in size; the changes between them are 71% off (mark 50%), and 24 of 27 go the right way. This missed our marks. A search with twice the effort, from another seed, found a lower form, by over 0.02 J/m², in 0 of 40 bare films that keep their phase. The largest gain was 0.00 J/m², or 0% of their mean surface energy. The records give the forms so found, but a film with no such start may have missed as much. One-shot gaps are wider than self-consistent ones by 10% in TiO2, 32% in CeO2, and within 5% of them in our other compounds that had both."], "members": [{"member": "AlN", "r²SCAN+rVV10": 6.44, "one-shot HSE06": 7.01}, {"member": "GaN", "r²SCAN+rVV10": 6.14, "one-shot HSE06": 6.69}], "agreement": {"margin": 0.05, "one-shot HSE06 against r²SCAN+rVV10": {"on_each_member's_sign": {"agree": 2, "disagree": 0}, "on_each_pair's_order": {"agree": 1, "disagree": 0}, "mean_difference": 0.56, "mean_absolute_difference_as_percent_of_the_mean_size": 8.9, "mean_absolute_difference_in_changes_between_members_as_percent_of_their_mean_size": 6.7}}}, {"quantity": "the mean surface stress, in N/m", "methods_and_checks": ["Single points, in VASP unless another code is named, on r²SCAN+rVV10 structures that the learned potential PET-MAD searched, at 0 K with static nuclei. One-shot HSE06 is HSE06's energy and levels on r²SCAN+rVV10's orbitals, without self-consistency. It hasn't been checked against measurements. A search with twice the effort, from another seed, found a lower form, by over 0.02 J/m², in 0 of 40 bare films that keep their phase. The largest gain was 0.00 J/m², or 0% of their mean surface energy. The records give the forms so found, but a film with no such start may have missed as much."], "members": [{"member": "AlN", "r²SCAN+rVV10": -0.86}, {"member": "GaN", "r²SCAN+rVV10": -0.61}]}]}